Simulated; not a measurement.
{"formula": "Ca2Pd6BAs", "space_group": "Pmmn", "property": "optical response and colour of a metal", "method": {"name": "r²SCAN", "program": "dft", "known_error": "In our tests on 21 metals, its reflectance near 633 nm missed the measured one by 4 percentage points in the median, but by 19 to 28 in copper, TiN and AuAl₂, and in an earlier test by 38 in VN."}, "notes": ["The spectrum is that of independent particles, without local fields or spin–orbit coupling. The free electrons' damping isn't calculated, but taken as 0.1 eV. The transitions between bands are smeared by 0.1 eV, and their lifetimes, which would smooth peaks and dips, are left out.", "A reflectance is a flat surface's at normal incidence, and the colour is that of its mirror reflection in daylight. They and ε are means over polarisations. The film is free-standing and has that mean ε, and the sunlight is AM1.5G. The sphere is far smaller than the wavelength, and a value for a range is a mean over photon energy.", "The lowest plasmon is taken as the first energy at which ε₁ rises through zero with an ε₂ under 2, or under 5 if that zero is sharp. The strongest peak of energy loss can lie far higher. Over 8 eV ε₁ often grazes zero, so the plasmon can be many eV wide, and another zero could have counted. Its energy hasn't been tested against measurement."], "structure": {"origin_choice": 2, "cell": {"a": 5.732, "b": 8.647, "c": 7.095}, "sites": [["Ca", "4e", 0.25, 0.0355, 0.2155], ["Pd", "4e", 0.25, 0.0083, 0.6589], ["Pd", "4f", 0.5023, 0.25, 0.9009], ["Pd", "4f", 0.5133, 0.25, 0.4952], ["B", "2a", 0.25, 0.25, 0.6914], ["As", "2b", 0.25, 0.75, 0.8161]], "relaxed_in": "r²SCAN", "starting_structure": "a calculated one from the Alexandria database"}, "values": {"unscreened_plasma_energy_of_free_electrons_eV": 3.11, "least_unscreened_plasma_energy_over_polarisations_eV": 2.66, "polarisation_of_plasmon_and_onset": "along c", "lowest_plasmon_eV": 10.81, "interband_onset_eV": null, "reflectance_percent": {"450 nm": 45, "550 nm": 46, "633 nm": 51, "650 nm": 52}, "permittivity_at_633_nm": {"ε1": -2.5, "ε2": 12}, "interband_ε2": {"0.5 eV": 69, "0.75 eV": 54, "1 eV": 28, "1.25 eV": 21, "1.5 eV": 17, "2 eV": 12, "3 eV": 8.8, "5 eV": 5.1}, "plasmonic_quality_−ε1/ε2_at_633_nm": 0.21, "colour_CIELAB": {"L*": 74, "a*": 3, "b*": 3, "C*": 4}, "sunlight_absorbed_by_an_opaque_piece_percent": 44, "daylight_through_a_10_nm_film_percent": 37, "width_of_hyperbolic_range_eV": 0.0, "absorption_of_a_small_sphere_in_water_um2_per_um3": {"400 to 700 nm": 24, "700 to 1350 nm": 7.2}, "mean_interband_ε2_from_800_to_2500_nm": 36}, "ground_state": {"method": "r²SCAN", "program": "dft", "energy_above_hull_meV_per_atom": 40, "magnetic_order": "none"}, "notes_on_the_results": {"notes": ["The free electrons' plasma energy is 3.11 eV (2.7 along a, 3.0 along b and 3.6 along c). The plasmon is given for light polarised along c, where the crystal conducts best. That polarisation's ε₁ first rises through zero at 1.93 eV, but with an ε₂ of 13 that is too damped to count as a plasmon. The lowest zero that is sharp, or has little loss, is the plasmon at 10.81 eV.", "For light polarised along c, the ε₂ of the transitions between bands is already over 1 at 0.3 eV, the lowest energy that is looked at, so no onset is given. A clear window, in which it stays under 1 just above the plasmon, is looked for only where the plasmon lies under 5 eV.", "At 633 nm, by axis, ε is −2.2 + 13i along a, −5.6 + 11i along b and 0.23 + 13i along c. Depending on the polarisation, it reflects 50% along a, 57% along b and 46% along c, a contrast of 11 points.", "The absorption of a small sphere of it in water has no strong, clear peak between 0.5 and 5 eV, but rises to 58 μm² per μm³ by 5 eV. The sphere's plasmon needs ε₁ near −3.5 and a small ε₂.", "From 7.12 eV to 8 eV, the highest that is looked at, ε₁ is negative for one polarisation and positive for another, and that is the widest of several such stretches. But to count as hyperbolic it has to be larger in size than ε₂ in both, and no such range is 0.05 eV wide. Within that stretch it comes nearest at 7.56 eV, where ε is −0.29 + 4.2i along a, 0.31 + 4.3i along b and −1.0 + 4.5i along c."]}, "run_times": {"this_property": ["r²SCAN single point with independent-particle optics (20 atoms, 180 k-points, 90-point k-mesh for the optics, 332 bands, k·p interpolation between the k-points): 2.2 min on 16 vCPUs (Intel Xeon)."]}}